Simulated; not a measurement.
{"formula": "SrCuV2O7", "space_group": "Pnma", "property": "dielectric response", "method": {"name": "r²SCAN finite displacements for the vibrations and the Born charges, by forces and Berry phases, and HSE06 perturbation theory for the electronic permittivity, at 0 K, in its magnetic order", "program": "dft", "known_error": "In our tests of this method on magnetic insulators in which HSE06 gave a value, most of them with a U, the electronic permittivity was typically 5% from the measured one (12 crystals, whose mean errors reached 10%), and the static one typically 7% (15, many measured at room temperature, whose mean errors reached 21%)."}, "notes": ["Perturbation theory here doesn't take r²SCAN with spin, so the electronic permittivity is HSE06's, on the same structure.", "The indices and the reflectance, at normal incidence, hold well below the gap and above the vibrations, and the polarisability is by Clausius and Mossotti's relation. A single permittivity is a mean over directions, and the single index and the reflectance follow from the mean electronic permittivity. The principal indices are listed lowest first, and the birefringence is their spread.", "Tensors have x along a and y in the plane of a and b, and a Born tensor is that of the atom at its site's listed position, with a row for each direction of the field. An element's sites are numbered in the structure's order.", "The listed frequencies are harmonic, at Γ and transverse, with each degenerate set given once, and a negative one is imaginary. Stability away from Γ wasn't calculated.", "The remaining notes are on the crystal's structure and ground state.", "r²SCAN can choose the wrong magnetic order, or give one to a crystal that really has none."], "caution": "Some of these results are doubtful; see the notes after them.", "structure": {"cell": {"a": 14.441, "b": 5.453, "c": 7.409}, "sites": [["Sr", "4c", 0.2, 0.25, 0.1184], ["Cu", "4c", 0.1368, 0.25, 0.6116], ["V", "4c", 0.3887, 0.25, 0.8571], ["V", "4c", 0.4111, 0.25, 0.3865], ["O", "4c", 0.0247, 0.25, 0.1342], ["O", "4c", 0.3696, 0.25, 0.6175], ["O", "4c", 0.4945, 0.25, 0.9265], ["O", "8d", 0.1417, 0.0008, 0.7959], ["O", "8d", 0.1713, 0.4982, 0.4357]], "relaxed_in": "r²SCAN", "starting_structure": "a measured one from the Crystallography Open Database"}, "values": {"static_permittivity": null, "electronic_permittivity": 3.79, "ionic_permittivity": null, "refractive_index": 1.95, "principal_refractive_indices": [1.876, 1.963, 2.002], "birefringence": 0.126, "reflectance_below_the_gap": 0.103, "electronic_polarisability_Å3_per_formula_unit": 16.8, "static_permittivity_tensor": null, "electronic_permittivity_tensor": [[3.52, 0, 0], [0, 4.01, 0], [0, 0, 3.85]], "born_charges_e": [{"site": "Sr", "mean": 2.75, "tensor": [[3.52, 0, -0.28], [0, 2.38, 0], [-0.05, 0, 2.33]]}, {"site": "Cu", "mean": 2.12, "tensor": [[1.23, 0, -0.05], [0, 2.92, 0], [-0.19, 0, 2.22]]}, {"site": "V1", "mean": 3.77, "tensor": [[3.07, 0, 0.04], [0, 3.93, 0], [-0.42, 0, 4.33]]}, {"site": "V2", "mean": 3.88, "tensor": [[3.33, 0, 0.14], [0, 4.03, 0], [-0.03, 0, 4.29]]}, {"site": "O1", "mean": -1.46, "tensor": [[-2.88, 0, -0.05], [0, -0.74, 0], [-0.02, 0, -0.77]]}, {"site": "O2", "mean": -2.44, "tensor": [[-0.97, 0, 0.1], [0, -0.99, 0], [0.42, 0, -5.36]]}, {"site": "O3", "mean": -1.08, "tensor": [[-2.01, 0, -0.32], [0, -0.51, 0], [-0.14, 0, -0.71]]}, {"site": "O4", "mean": -1.85, "tensor": [[-1.22, -0.48, 0.18], [-1.11, -2.77, 0.92], [0.51, 0.91, -1.57]]}, {"site": "O5", "mean": -1.92, "tensor": [[-1.43, 0.44, -0.2], [0.98, -2.74, 0.69], [-0.55, 0.86, -1.59]]}], "infrared_active_frequencies_cm-1": [-7, 44, 66, 84, 98, 101, 117, 117, 119, 121, 156, 160, 163, 163, 181, 184, 209, 218, 220, 274, 275, 275, 293, 301, 322, 324, 355, 356, 358, 359, 363, 398, 411, 419, 453, 455, 508, 509, 763, 763, 775, 811, 870, 871, 894, 901, 947, 952, 1013, 1053], "permittivity_that_each_adds": null, "other_optical_frequencies_cm-1": [-9, 11, 41, 42, 42, 66, 73, 82, 82, 86, 91, 99, 108, 108, 112, 114, 115, 119, 124, 130, 130, 158, 164, 165, 175, 178, 181, 193, 196, 205, 206, 212, 213, 225, 275, 276, 277, 277, 281, 294, 294, 294, 303, 308, 314, 315, 331, 332, 358, 358, 358, 365, 369, 370, 404, 416, 427, 437, 439, 441, 455, 505, 512, 755, 756, 763, 763, 775, 814, 817, 819, 860, 861, 913, 919, 929, 932, 1013, 1015], "highest_polar_longitudinal_frequency_cm-1": 1057}, "ground_state": {"method": "r²SCAN", "program": "dft", "energy_above_hull_meV_per_atom": 7, "magnetic_order": "ferromagnetic", "kind_of_order_is_decided_in_this_method": false}, "notes_on_the_results": {"notes": ["Those differ slightly, which adds to the error of any difference between the runs, and can by itself fail a check.", "The static permittivity is too unsure to count as a result. A polar vibration, at 7i cm⁻¹, is too near zero to tell whether the crystal would distort, since for such a vibration a real frequency under 28 cm⁻¹ can't be told from an imaginary one. From the electrons and the real vibrations alone, the static permittivity would be 9.69 along a, 10.8 along b and 11.3 along c, with a mean of 10.6. That leaves out a polar vibration that came out imaginary or at zero, so a real crystal's value may be far higher for a field along that vibration's dipole.", "The lowest optical vibration's kinetic energy is 73% O and 15% Sr, and the highest one's 73% O and 27% V.", "By site, the lowest vibration's kinetic energy is 54% O4, 16% O5 and 15% Sr.", "Where the gap without exact exchange is narrow or closed, as it is here, HSE06's electronic permittivity can be far off.", "The structure's symmetry forbids piezoelectricity.", "For comparison, the crystal was relaxed again and calculated wholly in PBEsol, with a U of 7 eV on Cu and 2.4 eV on V. Its volume there is 0.2% smaller. Its gap on the k-mesh is then 1.84 eV. That gives a mean electronic permittivity of 4.38 and no firm static one, with the lowest vibration at 50i cm⁻¹. That relaxation, and any run in PBEsol with phonons or Berry phases, count in this record's times, but not in its values.", "The remaining notes are on the crystal's structure and ground state.", "The magnetic order is undecided, since the lowest states are too close to rank with confidence.", "Without a U, the gap in r²SCAN of a compound with moments on an open d shell can be several times too narrow."]}, "run_times": {"this_property": ["r²SCAN finite-difference Γ-point phonons with their ground state (44 atoms, 48 k-points, spin-polarised): 24 min on 16 vCPUs (AMD EPYC).", "r²SCAN single point with Berry-phase polarisation, 41 runs (44 atoms, 105 k-points, spin-polarised): 36 s to 3.5 min each on 16 vCPUs (AMD EPYC), summing to 83 min.", "HSE06 single point (44 atoms, 18 k-points, spin-polarised): 1.9 min on 16 vCPUs (AMD EPYC).", "HSE06 DFPT permittivity and Born charges with their ground state (44 atoms, 18 k-points, further k-points of its own for the field's response, spin-polarised): 20 min on 32 vCPUs (AMD EPYC).", "r²SCAN finite-difference Γ-point phonons with their ground state (44 atoms, 168 k-points, spin-polarised): 4.2 h on 16 vCPUs (AMD EPYC).", "PBEsol+U single point, 2 runs (44 atoms, 24 k-points, spin-polarised): 42 to 47 s each on 4 vCPUs (AMD EPYC).", "PBEsol+U single point (44 atoms, 64 k-points, spin-polarised): 34 s on 16 vCPUs (AMD EPYC).", "PBEsol+U search for the lowest filling of the orbitals (44 atoms, 6 k-points, spin-polarised, light settings): 3.1 min on 4 vCPUs (AMD EPYC).", "PBEsol+U relaxation (44 atoms, 24 k-points, spin-polarised, 6 steps): 32 s on 16 vCPUs (AMD EPYC).", "PBEsol+U single point with band energies, 2 runs (44 atoms, 64 k-points, spin-polarised): 43 s (bands at 12 k-points) and 57 s (bands at 43 k-points) on 16 vCPUs (AMD EPYC).", "PBEsol+U DFPT Γ-point phonons, permittivity and Born charges with their ground state (44 atoms, 24 k-points, further k-points of its own for the field's response, spin-polarised): 7.1 min on 16 vCPUs (AMD EPYC).", "Together these used 109 vCPU-hours."]}}